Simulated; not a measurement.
{"step": "MoO2Cl2* → MoO2Cl* + Cl*", "covered_by": "NH*, 14 in the cell, or 12.6 a nm²", "face": "Mo(321)", "about": "Part of a network of reactions for the thermal atomic layer deposition of Mo on itself. The slab was cut from the crystal at rev-vdW-DF2's lattice (a = 3.149 Å), and is 8.2 Å thick, with its lowest 45% of atoms held. It has narrow (110) terraces, between close-packed steps. In rev-vdW-DF2's tests of this slab with Cl, CO and an adatom, a finer k-mesh than the energies' moved an energy of adsorption by up to 0.02 eV (0.9%), a wider cell (where the site was the same) by 0.010 eV (0.5%), and more held layers by 0.007 eV (0.4%), where the percentages are of those energies' mean size.", "method": "Plane-wave PAW DFT in our DFT code. rev-vdW-DF2 made the structures and vibrations, from starts that learned potentials proposed, and r²SCAN+rVV10, optB88-vdW and RPBE are single points on those structures. optB88-vdW is close kin to rev-vdW-DF2, so their agreement shows little. RPBE has no dispersion, so it binds large fragments too weakly, to the slab and to each other. A star marks what is adsorbed. Energies are electronic, with no zero-point energy unless they say so. PET-MAD ran with D3 dispersion. The slab is Mo66, with its lowest 30 atoms held, in a cell of 1.11 nm² by 25 Å, with a dipole correction. Its k-mesh is 2×2 shifted for structures and 3×3 for energies, which are extrapolated from a Gaussian smearing of 0.2 eV. Each energy had a search for lower electronic states. rev-vdW-DF2's also tested for a magnet, and the other methods have spin only where it found one. In a bond or a structure the slab's atoms are marked (s) and the layer's (l), and z is from the slab's highest atom under the layer alone. Atoms count as bonded within 1.22 times the sum of their covalent radii plus 0.1 Å, and hollows of different stacking aren't told apart. Wavenumbers are with the slab held still, so by the reduced mass the stretch of a bond to one of its atoms is too low, by up to about half where that atom is much the lighter. The layer is held still too, so the stretch of a heavy atom's bond to one of its light atoms can be several times too low. The layer's copies are spectators, and whatever the equation names is added to them. Every structure has that same count, which stay whole on the slab but are arranged anew, and its energy is taken against the layer alone, as its own search arranged it, which needn't be the lowest way. What is added can squeeze the spectators into the rest of a small cell, which can cost more than on a wide face at this coverage. Only a metal atom that is added, bare or in a complex, may bond to spectators, and not if one of its ligands is their like. Any other bond to one counts as another species, and so as another step. Whether such a layer would form, or last at a process's temperature, isn't tested here. Each reactant and product is at its lowest found, in a cell of its own with the whole layer. But MoO2Cl2* was sought by landing the free molecule, so a lower form may lie behind a barrier. A path may pass through such a form, and the values still count from the given one.", "the_layer_alone_in_rev-vdW-DF2": {"copies_by_their_bonds": {"N to 3 Mo": 6, "N to 4 Mo": 6, "N to 2 Mo": 2}}, "search": "The learned potential PET-MAD began 18 scans and 40 guesses with the bonds half made, tried tops in 64 further arrangements of the spectators, and refined the lowest. DFT tried 2 of its lowest paths, and a lower one may exist. Moves between sites, of the spectators too, are taken to be faster than the step.", "known_errors": ["Against 15 barriers of small molecules on Ru, Rh, Ir and NiAl, derived from measurements (three are those of functionals that match molecular beams, one of them RPBE), the mean absolute error was 0.41 eV (46% of the mean size) in rev-vdW-DF2, 0.50 (55%) in r²SCAN+rVV10, 0.35 (39%) in optB88-vdW and 0.16 (18%) in RPBE. On average rev-vdW-DF2 put the 7 from the gas 0.56 eV (77%) too low, the 5 splittings on the surface 0.29 eV (31%) too low and the 3 recombinations 0.28 eV (22%) too high. In rev-vdW-DF2, 29 differences between them of over 0.2 eV (0.87 on average) were 58% off, and 86% had the right sign. So rev-vdW-DF2 missed our pass mark (0.2 eV and 25%, with differences under 50% off and 85% right in sign). RPBE met it. Trends between faces are barely tested. No measured case had a halogen, a precursor or a large ligand, or was on Mo or a silicide.", "In all 26 whole reactions that were checked against tabulated enthalpies (of metal halides, carbonyls and RuO₄), all four methods put the way from the gaseous precursor to the film too far uphill, by a mean 1.6 to 1.9 eV a molecule (47% to 57% of the mean size). Their spread doesn't show this error, and how it's shared among the steps is unknown.", "That check is of clean faces. Among spectators only two values were checked, water's binding among O on Ru and CO's barrier to burning among O on Rh (with 0.44 of a layer, against the measured 0.5), and the mean absolute error was 0.18 eV (20% of the mean size) in rev-vdW-DF2, 0.33 (37%) in r²SCAN+rVV10, 0.18 (21%) in optB88-vdW and 0.27 (30%) in RPBE. These are too few for a pass.", "A lower arrangement may exist. A fragment that is no step's reactant has seldom had such a start.", "Of 161 random states and tops on covered faces, a search twice as long from another seed found one lower by over 0.1 eV for 29 (18%), by 1.12 eV at most, and only a higher one for 25. It found one for 1 of the 2 that had none.", "In 14 random cases with no spin in the narrower cells, VASP's r²SCAN+rVV10 gave the saddles' heights over their two ends within 0.008 eV of this program's on average (1.0% of their mean size), and 0.04 eV at worst."], "outcome": "The top is a saddle that was converged on DFT's forces, with a negative curvature along its mode. DFT relaxations from its two sides gave the structures before and after it. Those could stop at 0.05 eV/Å, so either may be a shelf and no true minimum. The Mo–Cl distance is already 3.11 Å in the minimum before this saddle, as such a bond is stretched in the reactant too.", "top_above_the_reactants_eV": {"covered": {"rev-vdW-DF2": 0.04, "r²SCAN+rVV10": 0.1, "optB88-vdW": 0.01, "RPBE": -0.05, "range": "0.15 eV, of values near zero (0.09 eV without RPBE)"}}, "top_above_the_free_molecule_eV": {"covered": {"rev-vdW-DF2": -3.43, "r²SCAN+rVV10": -3.85, "optB88-vdW": -3.5, "RPBE": -1.81, "range": "2.04 eV, 65% of their mean size (0.42 eV without RPBE)", "signs": "agree"}}, "entrance": "PET-MAD pressed the molecule through the layer onto the slab and lifted it off in several ways, and DFT relaxed only the highest point of the lowest one or two, with the height of its centre held and springs that keep its bonds from stretching far, which can raise it. A point whose layer then moved by over 0.8 Å is passed over, so the easiest way in may be lower. It lay 4.4 Å from the slab, and at -0.82 eV against the free molecule in rev-vdW-DF2. So no clear barrier over the gas was seen, but the potential may hide one further in.", "rates": {"about": "By transition-state theory, at kT/h over the highest in free energy of the top and the two sides, with no tunnelling, diffusion or count of equivalent paths. Where two fragments meet, a constant is per site, and is to be multiplied by both coverages. The adsorbate's atoms vibrate harmonically on a rigid slab, with imaginary modes and those under 50 cm⁻¹ raised to that, which understates the entropy of what is loosely bound. They leave out the layer's own vibrations and the entropy of its arrangements. The products apart have no energy here, so no rise to them is counted.", "°C": [200, 300, 400], "forward": {"rev-vdW-DF2_zero_point_change_to_the_top_eV": 0.0, "rev-vdW-DF2_prefactor_over_the_top_at_300_°C_per_s": "1.9e+12", "log10_rate_constant_per_s": {"rev-vdW-DF2": [11.9, 12.0, 12.0], "r²SCAN+rVV10": [11.3, 11.5, 11.6], "optB88-vdW": [12.2, 12.3, 12.3], "RPBE": [12.9, 12.8, 12.7], "range": [1.6, 1.3, 1.1], "range_without_RPBE": [0.9, 0.8, 0.7]}}, "from_the_gas": {"about": "Of an ideal gas that is trapped at every collision, and then either leaves or takes this step, on 15 sites a nm². It assumes a free way to where the path begins, which may be a ready hole in the layer, so the real chance may be orders of magnitude lower.", "collisions_per_site_and_s_at_10_Pa": [5700.0, 5200.0, 4800.0], "log10_chance_per_collision_if_the_way_in_is_free": {"rev-vdW-DF2": [0.0, 0.0, 0.0], "r²SCAN+rVV10": [0.0, 0.0, 0.0], "optB88-vdW": [0.0, 0.0, 0.0], "RPBE": [0.0, 0.0, 0.0], "range": [0.0, 0.0, 0.0], "range_without_RPBE": [0.0, 0.0, 0.0]}}}, "in_rev-vdW-DF2": {"apart": {"MoO2Cl2*": "Mo to 2 Mo; Cl to 2 Mo (×2)"}, "along_the_path": {"before": {"eV_against_the_top_on_the_structures_mesh": -0.05, "parting_Mo1–Cl2_Å": 3.11, "bonded": "Mo to 2 Mo; Cl to 2 Mo (×2)"}, "top": {"eV_against_the_top_on_the_structures_mesh": 0.0, "parting_Mo1–Cl2_Å": 3.5, "bonded": "Mo to 2 Mo; Cl to 2 Mo; Cl to 1 Mo"}, "after": {"eV_against_the_top_on_the_structures_mesh": -0.32, "parting_Mo1–Cl2_Å": 5.21, "bonded": "Mo to 2 Mo; Cl to 2 Mo (×2)"}}, "at_the_top": {"bonds_to_the_slab_Å": {"Mo1–Mo(s)": [2.61, 3.2], "Cl2–Mo(s)": [2.47, 2.49], "Cl3–Mo(s)": [2.6]}, "own_bonds_Å": {"Mo1–Cl3": 2.44, "Mo1–O4": 1.73, "Mo1–O5": 1.75}, "bader_charge_e": -1.29, "bader_charges_e": {"Mo1": 1.68, "Cl2": -0.55, "Cl3": -0.6, "O4": -0.88, "O5": -0.94}, "work_function_eV": {"the_layer_alone": 3.3, "with_it": 4.44}, "wavenumbers_cm-1": "9 64 101 136 137 158 168 188 198 221 255 268 298 851 905", "to_the_nearest_spectators_Å": ["O5–H(l) 2.59", "Cl2–N(l) 2.92", "Mo1–N(l) 3.05"], "structure_Å": "Mo1 0.00 0.00 2.30; Cl2 2.50 -2.43 1.99; Cl3 -1.76 1.68 2.40; O4 -0.44 -1.43 3.16; O5 1.57 0.76 2.48; Mo(s) -0.75 -0.03 -0.20; Mo(s) 1.20 -1.81 -0.04; Mo(s) 3.30 -3.76 0.07; Mo(s) -2.76 1.88 0.01; H(l) 3.52 2.16 1.53; N(l) 4.51 -4.48 1.45; N(l) 0.70 1.55 -0.23"}}, "notes": ["On the clean face's lowest proposed path DFT found no saddle, as it only falls towards the products, so there is no top to compare.", "Where a top lies below the reactants or the products, the barrier is only the rise to the higher of those."], "doubts": ["Some of these results are doubtful; see the notes after them."], "notes_on_the_results": {"doubts": ["MoO2Cl2* is 0.14 eV higher in rev-vdW-DF2 in the lowest pose found with no bond past the usual limit.", "On PET-MAD 12 of 56 starts of MoO2Cl2* broke up, so it may split where it reaches the slab, as most of those starts put it in a ready hole in the layer. Its state is only the lowest that stayed whole.", "In rev-vdW-DF2 2 of 5 starts of MoO2Cl2* on the clean face didn't stay as they were. The lowest of those became MoO2Cl* + Cl*, 0.04 eV above the given state, which may be short-lived.", "On PET-MAD 71 of 112 starts of MoO2Cl2* on the clean face broke up, so it may split as it lands. Its state is only the lowest that stayed whole.", "On a rigid slab the saddle has no imaginary mode, so its lowest one is left out of the rates."]}, "run_times": ["a search for a fragment's layers with the learned potential PET-MAD (114 atoms): 2,376 s on 16 vCPUs (AMD EPYC).", "anneals by molecular dynamics, and relaxations with a learned potential, and not DFT (94 atoms): 99 s on one shared H100.", "relaxations with a learned potential, and not DFT (94 atoms): 1 s on one shared H100.", "rev-vdW-DF2 relaxation of a slab in our DFT code, 5 runs (94 atoms): 85 to 235 s each on 16 vCPUs (AMD EPYC, Intel Xeon).", "rev-vdW-DF2 single point on a slab in our DFT code, with a search for lower electronic states, 3 runs (94 to 99 atoms): 27 to 1,121 s each on 16 vCPUs (AMD EPYC, Intel Xeon).", "a search for a fragment's poses with the learned potential PET-MAD (71 atoms): 1,228 s on 16 vCPUs (AMD EPYC).", "a search for a step's saddles with the learned potential PET-MAD, 2 runs (71 to 99 atoms): 503 to 1,730 s each on 16 vCPUs (AMD EPYC).", "a search for a fragment's poses among spectators with the learned potential PET-MAD (99 atoms): 739 s on 16 vCPUs (Intel Xeon).", "rev-vdW-DF2 search for a saddle and its ends in our DFT code, with the learned potential PET-MAD choosing the steps, 4 runs (99 atoms): 232 to 664 s each on 16 vCPUs (AMD EPYC).", "r²SCAN+rVV10 single point on a slab in our DFT code, with a search for lower electronic states, 2 runs (94 to 99 atoms): 191 to 250 s each on 16 vCPUs (AMD EPYC).", "optB88-vdW single point on a slab in our DFT code, with a search for lower electronic states, 2 runs (94 to 99 atoms): 75 to 87 s each on 16 vCPUs (AMD EPYC).", "RPBE single point on a slab in our DFT code, with a search for lower electronic states, 2 runs (94 to 99 atoms): 46 to 61 s each on 16 vCPUs (AMD EPYC).", "rev-vdW-DF2 force constants of an adsorbate by finite differences in our DFT code (99 atoms): 493 s on 16 vCPUs (AMD EPYC)."]}